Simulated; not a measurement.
{"formula": "Bi2NiZrO6", "space_group": "P2_1/c", "property": "relaxed structure and formation energy", "method": {"name": "r²SCAN+U (U = 2.4 eV on Ni)", "program": "dft", "known_error": "On oxides and halides with a U in our tests, it missed measured formation enthalpies by 0.03 eV per atom and volumes by 1% on average. Its competing phases and elements may have used any of our builds. Put on one zero, their energies agreed within 0.13 meV per atom in nine of ten, but about one magnetic run in fifty ended in another state."}, "notes": ["A learned potential took the relaxation's first steps, and DFT finished it. No distortion of lower symmetry was looked for, except any that an order of spins or orbitals brings, so the crystal may be unstable against one.", "The values with spin–orbit coupling rest on a further run, with no atom moved and the spins started along c. All the others leave it out. In our tests on four compounds of Pb, formation energies lay 0.12 eV per atom below measured enthalpies on average without the coupling, and 0.03 below with it.", "The hull is built from a list of measured and predicted phases of these elements, in the same method. Most of those were relaxed by a learned potential and then loosely by DFT, which in a few left the potential's cell as it was.", "The energies of the metals with a U, and of O₂, F₂ and Cl₂, each have a shift that is fitted to measured formation enthalpies.", "A label such as O1 counts that element's sites, in the structure's order.", "Our list of phases has no other structure of this formula, so none was compared.", "Its gap is called direct or indirect in the zone of the magnetic cell, which is twice as large as the crystal's primitive cell and folds its bands.", "In our tests on oxides of divalent Mn or Ni, the gap in r²SCAN with a U was mostly too narrow, by up to 1.8 eV.", "With spin–orbit coupling a gap in r²SCAN+U is usually too narrow, so it needn't be nearer the real one than the gap without.", "r²SCAN+U can choose the wrong magnetic order, or give one to a crystal that really has none."], "caution": "Some of these results are doubtful; see the notes after them.", "values": {"formation_energy_eV_per_atom": -2.01, "energy_above_hull_meV_per_atom": 75, "band_gap_eV": 3.2, "gap_is_direct": true, "least_direct_gap_eV": 3.2, "density_g_per_cm3": 8.54, "volume_Å3_per_atom": 12.91, "magnetic_order": "antiferromagnetic", "kind_of_order_is_decided_in_this_method": true, "net_moment_μB_per_formula_unit": 0.0, "formation_energy_with_spin_orbit_eV_per_atom": -1.913, "band_gap_with_spin_orbit_eV": 2.62, "dimensions_of_bonding": 3, "is_polar": false, "nearest_neighbours_Å": {"Ni–O": 2.1, "Zr–O": 2.1, "Bi–O": 2.23}, "neighbours": {"Bi": "8 O at 2.23 to 2.80 Å", "Ni": "6 O (2 at 2.10, 2 at 2.13 and 2 at 2.14 Å) [NiO₆ octahedron]", "Zr": "6 O (2 at 2.10 and 4 at 2.11 Å) [ZrO₆ octahedron]", "O1": "1 Zr at 2.11 Å, 1 Ni at 2.13 Å and 3 Bi (1 at 2.30, 1 at 2.77 and 1 at 2.78 Å)", "O2": "1 Zr at 2.10 Å, 1 Ni at 2.14 Å and 3 Bi (1 at 2.28, 1 at 2.78 and 1 at 2.80 Å)", "O3": "1 Ni at 2.10 Å, 1 Zr at 2.11 Å and 2 Bi at 2.23 and 2.56 Å"}, "shortest_distances_of_other_pairs_Å": {"Bi–Zr": 3.33, "Bi–Ni": 3.34, "Bi–Bi": 3.95, "Ni–Zr": 3.99}, "lowest_mixture_of_other_formulas": [{"formula": "Bi2O3", "space_group": "P2_1/c", "share_of_atoms": 0.5, "formation_energy_eV_per_atom": -1.373, "structure_is_from": "the Materials Project"}, {"formula": "ZrO2", "space_group": "P2_1/c", "share_of_atoms": 0.3, "formation_energy_eV_per_atom": -3.841, "structure_is_from": "the Materials Project"}, {"formula": "NiO", "space_group": "Fm-3m", "share_of_atoms": 0.2, "formation_energy_eV_per_atom": -1.234, "structure_is_from": "the Materials Project"}], "energy_above_that_mixture_meV_per_atom": 75}, "structure": {"cell": {"a": 5.523, "b": 5.862, "c": 9.658, "beta": 124.34}, "sites": [["Bi", "4e", 0.241, 0.0439, 0.7516], ["Ni", "2a", 0, 0, 0], ["Zr", "2d", 0.5, 0, 0.5], ["O", "4e", 0.1312, 0.1883, 0.4471], ["O", "4e", 0.2662, 0.693, 0.4465], ["O", "4e", 0.3638, 0.035, 0.2485]], "relaxed_in": "r²SCAN+U (U = 2.4 eV on Ni)", "before_relaxation": {"source": "a calculated one from the Alexandria database", "space_group": "P2_1/c", "cell": {"a": 5.581, "b": 5.909, "c": 9.748, "beta": 124.39}, "sites": [["Bi", "4e", 0.2394, 0.0485, 0.7506], ["Ni", "2a", 0, 0, 0], ["Zr", "2d", 0.5, 0, 0.5], ["O", "4e", 0.1313, 0.189, 0.4466], ["O", "4e", 0.2622, 0.6933, 0.4447], ["O", "4e", 0.3638, 0.0385, 0.2482]]}}, "notes_on_the_results": {"notes": ["Through its 8 O, Bi shares faces with 1 Ni and 1 Zr, edges with 4 Bi, 2 Ni and 2 Zr, and corners with 6 Bi, 1 Ni and 1 Zr. Through its 6 O, Ni shares faces with 2 Bi, edges with 4 Bi, and corners with 2 Bi and 6 Zr. Through its 6 O, Zr shares faces with 2 Bi, edges with 4 Bi, and corners with 2 Bi and 6 Ni.", "The formation energy is relative to rhombohedral Bi, Ni's fitted energy, ω-Zr (not its usual form) and O₂'s fitted energy.", "Occupations of the d shells' natural orbitals, out of 1 for each spin, with U = 2.4 eV on Ni: Ni, majority 1.00 × 3, 0.99 × 2 and minority 1.00 × 3, 0.14, 0.13.", "Its band edges weren't searched for again with spin–orbit coupling, so its gap with that may be too wide."]}, "run_times": {"relaxation_and_ground_state": ["The learned potential PET-OMat, first guess at the structure, which DFT may not use (20 atoms): 12 s on 4 vCPUs (AMD EPYC).", "r²SCAN+U single point, 5 runs (20 atoms): from 12 s (36 k-points, light settings) to 23 s (36 k-points, spin-polarised) on 4 vCPUs, summing to 88 s.", "r²SCAN+U single point, 10 runs (spin-polarised): from 10 s (20 atoms, 36 k-points, light settings) to 42 s (40 atoms, 80 k-points) on 16 vCPUs (AMD EPYC), summing to 3.1 min.", "r²SCAN+U relaxation (20 atoms, 36 k-points, spin-polarised, 8 steps): 19 s on 16 vCPUs (AMD EPYC).", "r²SCAN+U single point with band energies, 3 runs (40 atoms, spin-polarised): from 21 s (12 k-points, bands at 12 k-points) to 82 s (80 k-points, bands at 61 k-points) on 16 vCPUs (AMD EPYC), summing to 2.5 min.", "r²SCAN+U+SOC single point with band energies (40 atoms, 12 k-points, bands at 12 k-points): 75 s on 16 vCPUs (AMD EPYC).", "Together these used 2.0 vCPU-hours."]}}